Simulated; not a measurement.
{"material": "TiN(001) on LiAlO₂(100) (γ-LiAlO₂ structure)", "family": "metal films on oxides and halides", "design": {"metal": "TiN(001)", "substrate": "LiAlO2(100)"}, "interface": "TiN(001) on LiAlO₂(100) (γ-LiAlO₂ structure)", "metal_structure": "rock salt", "model": "A clean film on a clean face, at 0 K. It is strained to a common cell with at least six of its atoms to a layer, and never to a smaller one or a multiple of that, even where the two lattices match, so it usually meets the face at many different sites. The work of adhesion is the work to part them, or twice the metal's surface energy if that is less. The contact angle follows from it by the Young–Dupré equation.", "method": "r²SCAN+rVV10 with PAW, in the DFT code. The learned potential PET-MAD searched for the face's reconstruction and the film's placing, and DFT relaxed the lowest that it found, with the ceramic's lower half held and the film's outer layers rigid. There is no dipole correction. The search had left different reconstructions on the slab's top and its underside, and the film was laid on each. The first is the top's, and the second is the underside's, copied to the top. The work is counted from the more stable interface, which is the first, to the lower of the two bare slabs and of the two free films. The structures, the distances and the work before the sides relax are that interface's. The ceramic's surface energy is that of a slab with the lower of those two reconstructions on both sides, by r²SCAN+rVV10, with its own PAW datasets and a smooth cutoff centred on 540 eV. The metal's surface energy is for the film's own strain, by r²SCAN+rVV10, with its own PAW datasets and a smooth cutoff centred on 510 eV. The crystal was strained in the plane as the film is, and its planes' spacing was relaxed. A slab of eight such planes, with one cell in the plane and so no room to reconstruct, was relaxed, and counted from that crystal. With no strain that method gives 1.77 J/m², against 1.78 at 450 eV in the DFT code. Each material's crystal and the ceramic's surface energy were calculated once beforehand, and aren't among this design's timed runs. The crystals are from the DFT code.", "check_against_measurements": {"summary": "The work of adhesion was compared with published wetting, mostly read at second hand (Harding 1970, Ogino 1973, Li 1992, Gladkikh 2015, and others). Nearly all is of liquid drops, whose works were divided by 0.78, the median ratio of the liquids' measured tensions to the calculated surface energies. On 46 pairs, changes were 0.73 J/m² off, against 0.84 for predicting none, but changes of substrate alone were no better than predicting none, and Fe, Co and Ni on silica came out about 1 J/m² too low. So the least change is supported only for a change of metal. A single contact angle, fitted to all pairs, does better, at 0.60. Pairs that reacted in the laboratory were left out, though some are allowed here, such as Ti on MgO. The angle was not scored, and the height and the barrier are unchecked. Three pairs that were found later, on Y₂O₃ and BaTiO₃, were missed by 0.4 to 0.6 J/m², and leave those figures nearly as they are. Only 16 of the listed crystals were compared, so the rest are unchecked, as are films of Sb, Bi and compounds.", "properties": {"work of adhesion": {"bar": "missed, with an error in a change of 0.73 J/m² where at most 0.45 was allowed, and 73% of signs right where 80% were needed", "least_change_taken_as_resolved": "0.8 J/m²"}}, "failed": {"a work of adhesion's change between two substrates": "an error in a change of 0.68 J/m², against a bar of 0.45 and 0.60 for predicting no change"}}, "warnings": ["The film is perfectly ordered, and none of its elements is let gather at a face. Its contact angle is only formal."], "caution": "Some of these results are doubtful; see the notes after them.", "work_of_adhesion_J_per_m2": 0.86, "work_to_part_J_per_m2": 0.86, "work_to_part_before_sides_relax_J_per_m2": 1.71, "work_to_part_by_PET_MAD_J_per_m2": 0.45, "given_back_as_sides_relax_J_per_m2": null, "contact_angle_degrees": 124, "metal_surface_energy_J_per_m2": 1.97, "ceramic_surface_energy_mean_of_both_faces_J_per_m2": 1.15, "first_layer_above_highest_ceramic_atom_angstrom": 2.05, "first_layer_to_nearest_ceramic_atom": {"N–O": {"least_angstrom": 2.76, "mean_angstrom": 2.97, "film_atoms": 10, "film_atoms_near_the_least": 10, "near_means_within_angstrom": 0.35}, "N–Al": {"least_angstrom": 1.91, "mean_angstrom": 3.01, "film_atoms": 10, "film_atoms_near_the_least": 2, "near_means_within_angstrom": 0.35}, "N–Li": {"least_angstrom": 2.95, "mean_angstrom": 3.44, "film_atoms": 10, "film_atoms_near_the_least": 4, "near_means_within_angstrom": 0.35}, "Ti–O": {"least_angstrom": 2.19, "mean_angstrom": 2.73, "film_atoms": 10, "film_atoms_near_the_least": 4, "near_means_within_angstrom": 0.35}, "Ti–Al": {"least_angstrom": 2.84, "mean_angstrom": 3.18, "film_atoms": 10, "film_atoms_near_the_least": 6, "near_means_within_angstrom": 0.35}, "Ti–Li": {"least_angstrom": 2.83, "mean_angstrom": 3.09, "film_atoms": 10, "film_atoms_near_the_least": 7, "near_means_within_angstrom": 0.35}}, "in_the_top_angstrom_of_a_cell_of_the_bare_face": "2 Li, 4 O and 2 Al, for the reconstruction under the film", "area_angstrom2": 96.2, "film_principal_strains": [0.0431, 0.0328], "angle_as_laid_between_film_shortest_in_plane_bond_and_face_shortest_repeat_degrees": 45.3, "k_mesh": [4, 2, 1], "electron_barrier_with_HSE06_edges_eV": 1.76, "ceramic_HSE06_gap_on_its_mesh_eV": 6.6, "barrier_range_over_the_middle_atoms_eV": 1.87, "barrier_definition": "The bulk's HSE06 conduction edge, lined up on the electrostatic potential at the slab's middle atoms, less the slab's r²SCAN+rVV10 Fermi level. The range is the span of those atoms' line-ups. That span is between single sites of a thin, relaxed slab, and isn't the mean's error. In 173 test designs the innermost atoms alone moved the mean by at most about 0.25 eV.", "crystals": ["LiAlO₂ is indexed in P41212, with a = 5.143 Å, c = 6.233 Å, as DFT relaxed it. It started from the Crystallography Open Database's entry 4002659, which PET-MAD relaxed first."], "structure_relaxed_by_PET_MAD": {"cell_angstrom": [[0.0, 6.233, 0.0], [-15.428, 0.0, 0.0], [0.0, 0.0, 27.906]], "elements": ["O", "O", "O", "Al", "Al", "Al", "Li", "Li", "Li", "O", "O", "O", "O", "O", "O", "Li", "Li", "Li", "Al", "Al", "Al", "O", "O", "O", "O", "O", "O", "Al", "Al", "Al", "Li", "Li", "Li", "O", "O", "O", "O", "O", "O", "Li", "Li", "Li", "Al", "Al", "Al", "O", "O", "O", "O", "O", "O", "Al", "Al", "Al", "Li", "Li", "Li", "O", "O", "O", "O", "O", "O", "Li", "Li", "Li", "Al", "Al", "Al", "O", "O", "O", "O", "O", "O", "Al", "Al", "Al", "Li", "Li", "Li", "O", "O", "O", "O", "O", "O", "Li", "Li", "Li", "Al", "Al", "Al", "O", "O", "O", "Ti", "Ti", "Ti", "Ti", "Ti", "Ti", "Ti", "Ti", "Ti", "Ti", "N", "N", "N", "N", "N", "N", "N", "N", "N", "N", "Ti", "Ti", "Ti", "Ti", "Ti", "Ti", "Ti", "Ti", "Ti", "Ti", "N", "N", "N", "N", "N", "N", "N", "N", "N", "N", "Ti", "Ti", "Ti", "Ti", "Ti", "Ti", "Ti", "Ti", "Ti", "Ti", "N", "N", "N", "N", "N", "N", "N", "N", "N", "N", "Ti", "Ti", "Ti", "Ti", "Ti", "Ti", "Ti", "Ti", "Ti", "Ti", "N", "N", "N", "N", "N", "N", "N", "N", "N", "N"], "positions_angstrom": [[-6.729, 4.711, 5.5], [-1.586, 4.711, 5.5], [-11.872, 4.711, 5.5], [-8.494, 1.472, 5.856], [-3.351, 1.472, 5.856], [-13.637, 1.472, 5.856], [-8.514, 4.626, 5.553], [-3.371, 4.626, 5.553], [-13.657, 4.626, 5.553], [-6.823, 1.396, 5.662], [-1.681, 1.396, 5.662], [-11.966, 1.396, 5.662], [-9.425, 0.061, 5.994], [-4.282, 0.061, 5.994], [-14.568, 0.061, 5.994], [-6.071, 3.12, 5.992], [-0.928, 3.12, 5.992], [-11.214, 3.12, 5.992], [-6.055, 6.111, 6.153], [-0.912, 6.111, 6.153], [-11.198, 6.111, 6.153], [-9.229, 2.955, 6.252], [-4.086, 2.955, 6.252], [-14.372, 2.955, 6.252], [-6.168, 6.112, 7.959], [-1.026, 6.112, 7.959], [-11.311, 6.112, 7.959], [-9.43, 3.137, 8.02], [-4.287, 3.137, 8.02], [-14.573, 3.137, 8.02], [-9.396, 6.19, 8.099], [-4.254, 6.19, 8.099], [-14.539, 6.19, 8.099], [-6.012, 3.225, 8.186], [-0.87, 3.225, 8.186], [-11.155, 3.225, 8.186], [-8.567, 4.545, 8.563], [-3.424, 4.545, 8.563], [-13.71, 4.545, 8.563], [-6.755, 1.558, 8.671], [-1.612, 1.558, 8.671], [-11.898, 1.558, 8.671], [-6.813, 4.675, 8.729], [-1.671, 4.675, 8.729], [-11.956, 4.675, 8.729], [-8.781, 1.688, 8.777], [-3.638, 1.688, 8.777], [-13.924, 1.688, 8.777], [-6.67, 4.811, 10.51], [-1.463, 4.816, 10.508], [-11.798, 4.811, 10.465], [-8.576, 1.589, 10.528], [-3.454, 1.581, 10.559], [-13.747, 1.612, 10.549], [-8.63, 4.656, 10.564], [-3.493, 4.652, 10.632], [-13.796, 4.643, 10.619], [-6.855, 1.403, 10.736], [-1.697, 1.439, 10.746], [-11.998, 1.444, 10.581], [-9.406, 0.154, 11.264], [-4.249, 0.107, 11.041], [-14.494, 0.158, 11.329], [-6.074, 3.114, 11.234], [-0.946, 3.128, 11.365], [-11.292, 3.119, 11.136], [-5.959, 6.22, 11.275], [-0.895, 6.241, 11.324], [-11.239, 6.262, 11.189], [-9.136, 3.018, 11.338], [-4.021, 2.976, 11.493], [-14.327, 3.006, 11.412], [-6.187, 6.179, 13.045], [-0.881, 6.176, 13.1], [-11.32, 6.204, 12.926], [-9.621, 3.095, 13.055], [-4.484, 3.064, 13.25], [-14.552, 3.09, 13.22], [-11.98, 1.584, 13.547], [-7.151, 1.598, 13.203], [-1.896, 1.56, 13.539], [-6.202, 3.096, 13.159], [-0.857, 3.094, 13.327], [-11.311, 3.096, 12.952], [-9.031, 4.665, 13.683], [-3.831, 4.632, 13.941], [-13.822, 4.669, 13.71], [-7.16, 4.577, 13.286], [-1.887, 4.612, 13.626], [-11.996, 4.606, 13.517], [-9.588, 6.236, 13.165], [-4.749, 6.188, 14.076], [-14.536, 6.232, 13.318], [-9.049, 1.548, 13.785], [-3.83, 1.514, 13.973], [-13.808, 1.537, 13.811], [-25.257, 4.656, 16.181], [-22.239, 4.606, 16.294], [-19.078, 4.568, 16.172], [-16.048, 4.643, 16.293], [-28.448, 4.648, 16.184], [-25.24, 7.77, 16.159], [-22.233, 7.814, 16.284], [-19.069, 7.833, 16.166], [-16.058, 7.774, 16.288], [-28.471, 7.778, 16.163], [-23.721, 6.205, 16.148], [-20.674, 6.201, 15.948], [-17.554, 6.206, 16.102], [-14.557, 6.207, 16.12], [-26.848, 6.21, 16.021], [-23.712, 3.101, 16.15], [-20.674, 3.092, 16.142], [-17.566, 3.09, 16.116], [-14.54, 3.102, 16.157], [-26.862, 3.101, 16.046], [-26.851, 6.226, 18.148], [-23.794, 6.222, 18.221], [-20.619, 6.214, 18.196], [-17.645, 6.21, 18.208], [-14.468, 6.219, 18.224], [-26.855, 3.08, 18.152], [-23.804, 3.081, 18.234], [-20.61, 3.085, 18.224], [-17.649, 3.087, 18.226], [-14.461, 3.086, 18.233], [-25.31, 4.654, 18.178], [-22.207, 4.652, 18.217], [-19.131, 4.652, 18.2], [-16.047, 4.651, 18.224], [-28.384, 4.654, 18.179], [-25.31, 7.767, 18.174], [-22.204, 7.766, 18.213], [-19.129, 7.761, 18.2], [-16.049, 7.767, 18.224], [-28.387, 7.767, 18.175], [-25.3, 4.652, 20.293], [-22.215, 4.652, 20.293], [-19.129, 4.652, 20.293], [-16.044, 4.652, 20.293], [-28.386, 4.652, 20.293], [-25.3, 7.768, 20.293], [-22.215, 7.768, 20.293], [-19.129, 7.768, 20.293], [-16.044, 7.768, 20.293], [-28.386, 7.768, 20.293], [-23.758, 6.21, 20.294], [-20.672, 6.21, 20.294], [-17.586, 6.21, 20.294], [-14.501, 6.21, 20.294], [-26.843, 6.21, 20.294], [-23.758, 3.093, 20.294], [-20.672, 3.093, 20.294], [-17.586, 3.093, 20.294], [-14.501, 3.093, 20.294], [-26.843, 3.093, 20.294], [-26.843, 6.21, 22.406], [-23.758, 6.21, 22.406], [-20.672, 6.21, 22.406], [-17.586, 6.21, 22.406], [-14.501, 6.21, 22.406], [-26.843, 3.093, 22.406], [-23.758, 3.093, 22.406], [-20.672, 3.093, 22.406], [-17.586, 3.093, 22.406], [-14.501, 3.093, 22.406], [-25.3, 4.652, 22.406], [-22.215, 4.652, 22.406], [-19.129, 4.652, 22.406], [-16.044, 4.652, 22.406], [-28.386, 4.652, 22.406], [-25.3, 7.768, 22.406], [-22.215, 7.768, 22.406], [-19.129, 7.768, 22.406], [-16.044, 7.768, 22.406], [-28.386, 7.768, 22.406]]}, "structure_relaxed_by_DFT": {"cell_angstrom": [[0.0, 6.233, 0.0], [-15.428, 0.0, 0.0], [0.0, 0.0, 27.906]], "elements": ["O", "O", "O", "Al", "Al", "Al", "Li", "Li", "Li", "O", "O", "O", "O", "O", "O", "Li", "Li", "Li", "Al", "Al", "Al", "O", "O", "O", "O", "O", "O", "Al", "Al", "Al", "Li", "Li", "Li", "O", "O", "O", "O", "O", "O", "Li", "Li", "Li", "Al", "Al", "Al", "O", "O", "O", "O", "O", "O", "Al", "Al", "Al", "Li", "Li", "Li", "O", "O", "O", "O", "O", "O", "Li", "Li", "Li", "Al", "Al", "Al", "O", "O", "O", "O", "O", "O", "Al", "Al", "Al", "Li", "Li", "Li", "O", "O", "O", "O", "O", "O", "Li", "Li", "Li", "Al", "Al", "Al", "O", "O", "O", "Ti", "Ti", "Ti", "Ti", "Ti", "Ti", "Ti", "Ti", "Ti", "Ti", "N", "N", "N", "N", "N", "N", "N", "N", "N", "N", "Ti", "Ti", "Ti", "Ti", "Ti", "Ti", "Ti", "Ti", "Ti", "Ti", "N", "N", "N", "N", "N", "N", "N", "N", "N", "N", "Ti", "Ti", "Ti", "Ti", "Ti", "Ti", "Ti", "Ti", "Ti", "Ti", "N", "N", "N", "N", "N", "N", "N", "N", "N", "N", "Ti", "Ti", "Ti", "Ti", "Ti", "Ti", "Ti", "Ti", "Ti", "Ti", "N", "N", "N", "N", "N", "N", "N", "N", "N", "N"], "positions_angstrom": [[-6.729, 4.711, 5.5], [-1.586, 4.711, 5.5], [-11.872, 4.711, 5.5], [-8.494, 1.472, 5.856], [-3.351, 1.472, 5.856], [-13.637, 1.472, 5.856], [-8.514, 4.626, 5.553], [-3.371, 4.626, 5.553], [-13.657, 4.626, 5.553], [-6.823, 1.396, 5.662], [-1.681, 1.396, 5.662], [-11.966, 1.396, 5.662], [-9.425, 0.061, 5.994], [-4.282, 0.061, 5.994], [-14.568, 0.061, 5.994], [-6.071, 3.12, 5.992], [-0.928, 3.12, 5.992], [-11.214, 3.12, 5.992], [-6.055, 6.111, 6.153], [-0.912, 6.111, 6.153], [-11.198, 6.111, 6.153], [-9.229, 2.955, 6.252], [-4.086, 2.955, 6.252], [-14.372, 2.955, 6.252], [-6.168, 6.112, 7.959], [-1.026, 6.112, 7.959], [-11.311, 6.112, 7.959], [-9.43, 3.137, 8.02], [-4.287, 3.137, 8.02], [-14.573, 3.137, 8.02], [-9.396, 6.19, 8.099], [-4.254, 6.19, 8.099], [-14.539, 6.19, 8.099], [-6.012, 3.225, 8.186], [-0.87, 3.225, 8.186], [-11.155, 3.225, 8.186], [-8.567, 4.545, 8.563], [-3.424, 4.545, 8.563], [-13.71, 4.545, 8.563], [-6.755, 1.558, 8.671], [-1.612, 1.558, 8.671], [-11.898, 1.558, 8.671], [-6.813, 4.675, 8.729], [-1.671, 4.675, 8.729], [-11.956, 4.675, 8.729], [-8.781, 1.688, 8.777], [-3.638, 1.688, 8.777], [-13.924, 1.688, 8.777], [-6.687, 4.788, 10.496], [-1.492, 4.79, 10.525], [-11.779, 4.788, 10.463], [-8.593, 1.571, 10.523], [-3.442, 1.543, 10.568], [-13.76, 1.566, 10.548], [-8.662, 4.642, 10.556], [-3.467, 4.633, 10.659], [-13.802, 4.624, 10.646], [-6.865, 1.386, 10.69], [-1.707, 1.382, 10.819], [-11.995, 1.431, 10.586], [-9.405, 0.127, 11.225], [-4.267, 0.072, 10.99], [-14.519, 0.077, 11.013], [-6.069, 3.085, 11.178], [-0.93, 3.094, 11.366], [-11.296, 3.1, 11.164], [-5.97, 6.206, 11.234], [-0.795, 6.191, 11.35], [-11.249, 6.245, 11.202], [-9.17, 3.004, 11.297], [-4.034, 2.946, 11.468], [-14.326, 2.953, 11.465], [-6.235, 6.152, 12.984], [-0.818, 6.129, 13.149], [-11.283, 6.175, 12.942], [-9.591, 3.067, 13.038], [-4.532, 3.021, 13.214], [-14.579, 3.024, 13.268], [-12.028, 1.541, 13.497], [-7.152, 1.565, 13.118], [-1.954, 1.512, 13.402], [-6.239, 3.069, 13.091], [-0.891, 3.063, 13.378], [-11.286, 3.073, 13.001], [-8.966, 4.636, 13.607], [-3.91, 4.592, 13.899], [-13.834, 4.575, 13.86], [-7.172, 4.552, 13.117], [-1.967, 4.586, 13.536], [-12.032, 4.596, 13.493], [-9.548, 6.206, 13.146], [-4.839, 6.142, 14.051], [-14.685, 6.141, 14.032], [-8.972, 1.518, 13.698], [-3.914, 1.463, 13.925], [-13.832, 1.484, 13.887], [-25.445, 4.596, 16.142], [-22.44, 4.534, 16.198], [-19.234, 4.498, 16.119], [-16.275, 4.505, 16.228], [-28.585, 4.517, 16.097], [-25.434, 7.724, 16.131], [-22.444, 7.761, 16.198], [-19.23, 7.792, 16.115], [-16.282, 7.78, 16.224], [-28.578, 7.769, 16.097], [-23.918, 6.15, 16.106], [-20.84, 6.142, 15.877], [-17.755, 6.142, 16.073], [-14.773, 6.141, 15.95], [-27.023, 6.146, 15.999], [-23.912, 3.043, 16.099], [-20.863, 3.03, 16.089], [-17.755, 3.03, 16.062], [-14.719, 3.03, 16.131], [-27.051, 3.03, 16.012], [-27.06, 6.152, 18.104], [-23.952, 6.152, 18.174], [-20.822, 6.148, 18.125], [-17.822, 6.146, 18.162], [-14.656, 6.146, 18.144], [-27.051, 3.029, 18.121], [-23.952, 3.033, 18.18], [-20.807, 3.029, 18.162], [-17.818, 3.029, 18.179], [-14.623, 3.028, 18.183], [-25.492, 4.593, 18.116], [-22.39, 4.592, 18.13], [-19.313, 4.59, 18.138], [-16.23, 4.59, 18.15], [-28.566, 4.591, 18.112], [-25.491, 7.708, 18.114], [-22.39, 7.706, 18.131], [-19.313, 7.702, 18.137], [-16.231, 7.702, 18.148], [-28.567, 7.703, 18.114], [-25.482, 4.59, 20.224], [-22.396, 4.59, 20.224], [-19.311, 4.59, 20.224], [-16.225, 4.59, 20.224], [-28.568, 4.59, 20.224], [-25.482, 7.706, 20.224], [-22.396, 7.706, 20.224], [-19.311, 7.706, 20.224], [-16.225, 7.706, 20.224], [-28.568, 7.706, 20.224], [-23.939, 6.148, 20.224], [-20.854, 6.148, 20.224], [-17.768, 6.148, 20.224], [-14.682, 6.148, 20.224], [-27.025, 6.148, 20.224], [-23.939, 3.031, 20.224], [-20.854, 3.031, 20.224], [-17.768, 3.031, 20.224], [-14.682, 3.031, 20.224], [-27.025, 3.031, 20.224], [-27.025, 6.148, 22.336], [-23.939, 6.148, 22.336], [-20.854, 6.148, 22.336], [-17.768, 6.148, 22.336], [-14.682, 6.148, 22.336], [-27.025, 3.031, 22.336], [-23.939, 3.031, 22.336], [-20.854, 3.031, 22.336], [-17.768, 3.031, 22.336], [-14.682, 3.031, 22.336], [-25.482, 4.59, 22.336], [-22.396, 4.59, 22.336], [-19.311, 4.59, 22.336], [-16.225, 4.59, 22.336], [-28.568, 4.59, 22.336], [-25.482, 7.706, 22.336], [-22.396, 7.706, 22.336], [-19.311, 7.706, 22.336], [-16.225, 7.706, 22.336], [-28.568, 7.706, 22.336]]}, "notes_on_the_results": {"warnings": ["The ceramic's top, from which the height is taken, is at its highest Al, and 0.33 Å above the bare face's. Of the atoms in its outer 1 Å, 4 of 6 Al have risen by 0.12 to 0.92 Å, 5 of 12 O have risen by 0.10 to 0.37 Å, 3 of 12 O have sunk by 0.13 to 0.27 Å and 6 of 6 Li have sunk by 0.19 to 0.60 Å. The rest have kept their heights within 0.1 Å.", "The interface on the other reconstruction lies within 0.1 J/m² of this one, which is too near to tell which would form. It has a height of 2.00 Å. It has a barrier of 1.71 eV.", "The face's reconstructions come from short searches, so the film or the bare face may prefer yet another.", "To fit the cell, the film's area is enlarged by over 5%. The metal's surface energy is that strained film's. The comparison with measurements used unstrained ones, so it doesn't test this one.", "The work to part, the contact angle and any cap on the work of adhesion are the strained film's too. A thick film or a drop would shed the strain, and its values would need a less strained cell."], "why_null": "given_back_as_sides_relax_J_per_m2 wasn't calculated for the slabs that give the work to part."}, "run_times": ["search of a film's placings with PET-MAD (176 atoms): 169 s on 16 vCPUs (AMD EPYC).", "r²SCAN+rVV10 relaxation of a slab, 5 runs (80 to 176 atoms): 43 to 1,109 s each on 16 vCPUs (AMD EPYC, Intel Xeon).", "r²SCAN+rVV10 single point of a bare slab, 2 runs (96 atoms): 34 to 73 s each on 16 vCPUs (Intel Xeon).", "r²SCAN+rVV10 single point of a bare film in the DFT code, 2 runs (80 atoms): 48 to 96 s each on 16 vCPUs (AMD EPYC, Intel Xeon).", "r²SCAN+rVV10 single point of a joined cell, 2 runs (176 atoms): 94 to 127 s each on 16 vCPUs (AMD EPYC, Intel Xeon).", "r²SCAN+rVV10 single point of a crystal (16 atoms): 6 s on 16 vCPUs (Intel Xeon).", "HSE06 single point of a crystal (16 atoms): 14 s on 16 vCPUs (Intel Xeon).", "search of a film's placings with PET-MAD (176 atoms): 190 s on 16 vCPUs (Intel Xeon).", "r²SCAN+rVV10 relaxation of a joined cell (176 atoms): 550 s on 16 vCPUs (Intel Xeon).", "r²SCAN+rVV10 relaxation of a bare slab, 2 runs (96 atoms): 133 to 289 s each on 16 vCPUs (AMD EPYC, Intel Xeon).", "r²SCAN+rVV10 relaxation of a bare film in the DFT code, 2 runs (80 atoms): 68 to 744 s each on 16 vCPUs (AMD EPYC, Intel Xeon).", "r²SCAN+rVV10 relaxation of a metal's crystal and slab, 2 runs (16 atoms): 28 to 81 s each on 16 vCPUs (AMD EPYC, Intel Xeon)."]}